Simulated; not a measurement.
{"formula": "Ba4Ga2O7", "space_group": "P2_1/c", "property": "point defect", "of": {"defect": "interstitial H"}, "method": {"name": "r²SCAN supercell at one k-point, searched from several starting structures in PBEsol, relaxed in VASP, given its energies by single points in our DFT code, corrected for its size, and set against HSE06's band edges", "program": "VASP 6.6.1 for the supercells' structures, with our DFT code for their energies, our DFT code for the band edges and the permittivity, and pydefect 0.10.1 for the correction", "known_error": "Hydrogen's levels were 0.07 eV from measured ones on average in eight semiconductors, though in wide gaps it came out deep where a shallow state is also seen; formation energies were 0.5 eV off for Schottky and Frenkel pairs, nearly all in halides, and a like calculation of neutral oxygen vacancies was 0.8 eV off. All those tests but the oxygen vacancies' had VASP's energies for the supercells, and not our DFT code's. The cells weren't relaxed again in our DFT code, which would usually change the energies only slightly."}, "notes": ["Charges from +1 to −1 were calculated, in a supercell of 156 atoms whose images lie 12.9 Å apart. There, at one mean-value k-point, away from Γ, VASP relaxed eleven defect structures with PBEsol, and then, with r²SCAN, the best at each charge that the defect held. A relaxation stops, often at its first step in the second functional, once it is predicted to gain under 4 meV more in the first or 8 meV in the second, and that gain is counted. One that runs out of steps may have up to 50 meV left. The size correction (after Kumagai and Oba) uses a static permittivity taken as 22 to 23 by axis. In our DFT code's perturbation theory with r²SCAN a polar vibration is too near zero in frequency to fix the permittivity, and that vibration is taken as real and very soft.", "Only its likeliest places were calculated, so a lower one may have been missed. Only the nearest neighbours are listed, so longer bonds may be left out. HSE06 often makes so wide a gap too narrow, by a few tenths of an eV or, in the widest, by over 2 eV, so levels may lie further from one edge or both than is given, and one just inside the true gap may be missed. The edges' error also passes into the formation energies of charged states, and of those with a shallow or localised carrier.", "The remaining notes are on the crystal's structure and ground state.", "The gap in r²SCAN is typically 20 to 30% too narrow, by our tests."], "caution": "Some of these results are doubtful; see the notes after them.", "values": {"host_band_gap_eV": 5.04, "stable_charges": [1, -1], "transition_levels": [{"charges": "+1/-1", "above_valence_band_eV": 3.4, "below_conduction_band_eV": 1.64}], "formation_energy_with_fermi_level_at_valence_band_top_eV": {"+1": -1.98, "-1": 4.82}, "formation_energy_with_fermi_level_in_mid_gap_eV": 0.54, "growth_for_these_energies": {"favours_the_defect": "most", "chemical_potentials_from_elements_at_0_K_eV": {"H": -0.71}, "in_equilibrium_with": ["H₂ gas at 1000 K and 1 bar"]}}, "structure": {"cell": {"a": 17.72, "b": 10.683, "c": 7.293, "beta": 98.77}, "sites": [["Ba", "4e", 0.0773, 0.0841, 0.6754], ["Ba", "4e", 0.0964, 0.7144, 0.5066], ["Ba", "4e", 0.2452, 0.2142, 0.9566], ["Ba", "4e", 0.2503, 0.5452, 0.7945], ["Ba", "4e", 0.4043, 0.7365, 0.5486], ["Ba", "4e", 0.4194, 0.1044, 0.6696], ["Ga", "4e", 0.0661, 0.0737, 0.2036], ["Ga", "4e", 0.2652, 0.5599, 0.299], ["Ga", "4e", 0.4106, 0.071, 0.187], ["O", "2a", 0, 0, 0], ["O", "4e", 0.0064, 0.6559, 0.1816], ["O", "4e", 0.1001, 0.5682, 0.8381], ["O", "4e", 0.1418, 0.1848, 0.1793], ["O", "4e", 0.1827, 0.5344, 0.4186], ["O", "4e", 0.2609, 0.0613, 0.6176], ["O", "4e", 0.2842, 0.7196, 0.2319], ["O", "4e", 0.3445, 0.1773, 0.2837], ["O", "4e", 0.3524, 0.0023, 0.9682], ["O", "4e", 0.4254, 0.5638, 0.8481], ["O", "4e", 0.4946, 0.1603, 0.1497]], "relaxed_in": "r²SCAN", "starting_structure": "a measured one from the Crystallography Open Database"}, "ground_state": {"method": "r²SCAN", "program": "our DFT code", "energy_above_hull_meV_per_atom": 0, "magnetic_order": "none"}, "notes_on_the_results": {"notes": ["Aligned by the mean electrostatic potential, HSE06's valence-band top lies 0.75 eV below r²SCAN's, and its conduction-band bottom 0.23 eV above r²SCAN's, whose gap is 4.07 eV with the supercell's settings. Unless it is said below, a deep level stays put while those edges move, so its depth changes by that edge's shift.", "The formation energies and levels are from single points in our DFT code with r²SCAN, at the same k-point, on the structures that VASP relaxed: the perfect cell's and the defect's at charges of +1, 0 and −1, and also as the trapped electron distorts it. The elements' energies are our DFT code's too, as the chemical potentials are. The structures, the spins, the orbitals that decide which states count and the relaxation that follows a capture are VASP's. So are r²SCAN's own gap and band edges above.", "The level (+1/−1) takes more than one electron at once (negative U), and there the charge 0 lies 0.44 eV higher with its electron self-trapped (and its self-interaction taken out).", "At a charge of +1, it has 1 O at 1.01 Å. At a charge of −1, it has 1 Ga at 1.79 Å and 2 Ba at 2.47 to 2.52 Å, and one O atom has moved 0.9 Å away from it.", "The following capture's numbers are only for information, and aren't settled, since one of its two states is never stable. At a charge of 0 the defect can capture a hole from the valence-band top, which frees 3.83 eV. The atoms then move, by 8.8 amu^½ Å in mass-weighted distance, and give 1.96 eV to phonons, so the emission peaks at 1.87 eV. Of that relaxation, 0.29 eV is the correction for the cell's size, mostly for the ions' polarisation beyond it. The motion and its forces are only those within the cell. By the forces that set off that motion, the phonons' mean energy is 44 meV, and so the Huang–Rhys factor is 44. That makes the band 0.70 eV wide at half its height in the cold, and 0.83 eV at 300 K. The two states' parabolas cross 0.45 eV up, which is the classical barrier to capture without light. Any error in HSE06's gap passes into these energies. This capture is at the level (+1/0), 3.83 eV above the valence-band top and 1.21 eV below the conduction-band bottom. That isn't among the levels above, since the state at a charge of 0 misses being stable by 0.44 eV where it comes nearest. In that state the electron traps itself. 36% of its orbital is on one Ga, with 42% in all on four O nearby. The Ga's 4 bonds to O, of 1.81 to 1.92 Å, lengthen by between 0.05 and 0.22 Å. The Ga moves 0.32 Å relative to those neighbours.", "With the Fermi level at the valence-band top, the formation energy is 1.85 eV at a charge of 0. By these runs that charge is never stable.", "H₂ is taken as no richer than at 1000 K and 1 bar, and all else is at 0 K. Steam and hydrogen's other gaseous compounds are counted only as solids at 0 K, so in a crystal that hydrogen reduces easily the true formation energy is higher. With the Fermi level less than 1.98 eV above the valence-band top, or less than 0.23 eV below the conduction-band bottom, its energy is below zero, so it would form until it had pushed the Fermi level back."]}, "run_times": {"this_property": ["Our DFT code, r²SCAN single point, 6 runs: from 63 s (78 atoms, 12 k-points) to 5.1 min (157 atoms, 1 k-point, charged cell) on 4 vCPUs (Intel Xeon), summing to 15 min.", "Our DFT code, HSE06 single point with band energies (78 atoms, 4 k-points, bands at 1 k-point): 11 min on 32 vCPUs (AMD EPYC).", "Our DFT code, r²SCAN single point with band energies (78 atoms, 16 k-points, bands at 4 k-points): 1.9 min on 16 vCPUs (Intel Xeon).", "Our DFT code, r²SCAN single point with band energies (78 atoms, 16 k-points, bands at 12 k-points): 8.7 min on 4 vCPUs (Intel Xeon).", "Our DFT code, r²SCAN DFPT Γ-point phonons, permittivity and Born charges with their ground state (78 atoms, 12 k-points, further k-points of its own for the field's response): 18 min on 16 vCPUs (AMD EPYC).", "pydefect, finite-size charge corrections, 18 runs: 2 to 9 s each on 4 vCPUs, summing to 72 s.", "Its runs, timed or not, include those on the perfect crystal, and any on an element, but not those behind its hull of competing phases."]}}